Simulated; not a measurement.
{"formula": "GaTiVO6", "space_group": "P4_2nm", "property": "elastic stiffness", "method": {"name": "r²SCAN, from the stresses under small strains with the atoms relaxed, at 0 K", "program": "dft", "known_error": "In our tests of r²SCAN on semiconductors and insulators without moments, the bulk modulus was typically 6% from the measured one (167 crystals), and the shear modulus 4%, mostly too high (57)."}, "notes": ["The remaining notes are on the crystal's structure and ground state.", "The gap in r²SCAN is typically 20 to 30% too narrow, by our tests."], "caution": "Some of these results are doubtful; see the notes after them.", "structure": {"cell": {"a": 4.55, "c": 8.7}, "sites": [["Ga", "2a", 0, 0, 0], ["Ti", "2a", 0, 0, 0.3289], ["V", "2a", 0, 0, 0.6629], ["O", "4c", 0.1918, 0.1918, 0.5131], ["O", "4c", 0.1948, 0.1948, 0.8301], ["O", "4c", 0.2033, 0.2033, 0.1718]], "relaxed_in": "r²SCAN", "starting_structure": "a calculated one from the Alexandria database"}, "values": {"bulk_modulus_GPa": null, "shear_modulus_GPa": null, "young_modulus_GPa": null, "poisson_ratio": null, "elastically_stable": null, "elastic_constants_GPa": null, "density_g_per_cm3": 4.88}, "ground_state": {"method": "r²SCAN", "program": "dft", "energy_above_hull_meV_per_atom": 78, "magnetic_order": "none"}, "notes_on_the_results": {"notes": ["A strain of about 1% moves atoms by up to 0.27 Å, and that cell ends about 21 meV per atom below the relaxed crystal. So the crystal is unstable, or only a small barrier keeps it from a lower structure, and there are no reliable elastic constants. Atoms of the site V move furthest, one of them roughly along b, under the strain ε₂ = +1%, ε₅ = −1.5% (x along a and y in the plane of a and b).", "A linear fit to the stresses all the same gives, in GPa, C₁₁ = 220, C₁₂ = 151, C₁₃ = 145, C₃₃ = 445, C₄₄ = 78.8, C₆₆ = 209 (atoms relaxed under strains of about 1%, x along a and y in the plane of a and b). Hill's mean of those gives a bulk modulus of 189 GPa and a shear modulus of 87.7 GPa. These numbers may be far off, and don't count as results.", "That fit includes the lower structure's stress, so its numbers aren't this crystal's."]}, "run_times": {"this_property": ["r²SCAN relaxation in a fixed cell for the elastic constants, 4 runs (18 atoms, 100 k-points): from 16 s (6 steps) to 29 s (10 steps) on 16 vCPUs, summing to 97 s."]}}